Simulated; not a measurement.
{"formula": "Mo2CuGa5", "space_group": "P-4m2", "property": "electric field gradients and quadrupole couplings", "method": {"name": "r²SCAN", "program": "dft", "known_error": "In our tests on 74 crystals, 83 quadrupole couplings of various elements lay typically 10% from the measured ones, and within 25% four times in five, though small ones can be far off."}, "notes": ["The gradients are for atoms at rest. Vzz is the tensor's principal value of largest size. A coupling is the size of eQVzz/h, for the isotope's tabulated quadrupole moment Q (Stone, IAEA, INDC(NDS)-0833, 2021). A site's number counts its element's sites in the structure's order."], "caution": "Some of these results are doubtful; see the notes after them.", "values": {"sites": {"Mo": {"Vzz_1e21_V_per_m2": -9.31, "asymmetry": 0.24, "isotope": "95Mo", "quadrupole_coupling_size_MHz": 4.96, "highest_NQR_line_MHz": 1.47}, "Cu": {"Vzz_1e21_V_per_m2": -2.9, "asymmetry": 0.0, "Vzz_axis": "along c", "isotope": "63Cu", "quadrupole_coupling_size_MHz": 15.4, "highest_NQR_line_MHz": 7.7}, "Ga1": {"Vzz_1e21_V_per_m2": 0.52, "asymmetry": 0.0, "isotope": "69Ga", "quadrupole_coupling_size_MHz": 2.17, "highest_NQR_line_MHz": 1.08}, "Ga2": {"Vzz_1e21_V_per_m2": -3.23, "asymmetry": 0.0, "isotope": "69Ga", "quadrupole_coupling_size_MHz": 13.4, "highest_NQR_line_MHz": 6.68}, "Ga3": {"Vzz_1e21_V_per_m2": -3.54, "asymmetry": 0.0, "isotope": "69Ga", "quadrupole_coupling_size_MHz": 14.6, "highest_NQR_line_MHz": 7.31}, "Ga4": {"Vzz_1e21_V_per_m2": 10.8, "asymmetry": 0.22, "isotope": "69Ga", "quadrupole_coupling_size_MHz": 44.7, "highest_NQR_line_MHz": 22.5}}}, "structure": {"cell": {"a": 3.659, "c": 8.648}, "sites": [["Mo", "2g", 0, 0.5, 0.2618], ["Cu", "1a", 0, 0, 0], ["Ga", "1b", 0.5, 0.5, 0], ["Ga", "1c", 0.5, 0.5, 0.5], ["Ga", "1d", 0, 0, 0.5], ["Ga", "2g", 0, 0.5, 0.7808]], "relaxed_in": "r²SCAN", "starting_structure": "a calculated one from the Open Quantum Materials Database"}, "ground_state": {"method": "r²SCAN", "program": "dft", "energy_above_hull_meV_per_atom": 4, "magnetic_order": "none"}, "notes_on_the_results": {"notes": ["By Löwdin's projections, Cu's d orbitals hold 9.69 electrons, and dxy + dx²−y² − (dxz + dyz)/2 − dz² is −0.01, with z along the axis of Vzz. These counts move charge from anions to cations, so they compare only between sites with like neighbours, and to about 0.03 electron. A positive imbalance makes Vzz more positive, but uneven p orbitals, which aren't counted, often outweigh it.", "At Mo, Ga1, Ga2, Ga3 and Ga4, a coarser mesh of k-points may change the gradient by up to a quarter, or by 0.04 × 10²¹ V/m² where it is small.", "The remaining notes are on the crystal's structure and ground state.", "The ground state's bands, in r²SCAN, touch or overlap only slightly, and that functional can close a real gap."]}, "run_times": {"this_property": ["r²SCAN single point with electric field gradients (8 atoms, 3,388 k-points): 25 s on 16 vCPUs (AMD EPYC).", "r²SCAN single point with electric field gradients (8 atoms, 1,620 k-points): 45 s on 4 vCPUs (AMD EPYC).", "r²SCAN single point (8 atoms, 768 k-points): 35 s on 4 vCPUs (AMD EPYC).", "Together these used 12 vCPU-minutes."]}}